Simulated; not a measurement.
{"formula": "CrNb4S8", "space_group": "P6_3/mmc", "property": "vacancy", "of": {"defect": "Nb vacancy", "site": ["Nb", "2b", 0, 0, 0.25], "ends_as": "Cr on Nb's site beside a vacancy of Cr", "charge": 0}, "method": {"name": "r²SCAN supercell, relaxed in a fixed cell", "program": "dft", "known_error": "In 25 pure metals the vacancy's energy was 0.3 eV from the measured one on average and up to 1.1 eV off; no alloy or metallic compound was checked, and of magnetic compounds only two oxides, whose O vacancies were 0.3 and 0.9 eV too high."}, "notes": ["It is in an antiferromagnetic supercell of 104 atoms that repeats every 13.4 Å.", "In the compound the chemical potential of Nb is at most its element's, and wherever it is lower, the vacancy costs less by as much.", "An element's sites are numbered in the order in which the structure lists them.", "The remaining notes are on the crystal's structure and ground state.", "Without a U, r²SCAN can turn an insulating sulfide or selenide with moments into a metal, as r²SCAN did GaV₄S₈ in our tests, though most such metals had no gap in HSE06 either.", "r²SCAN can give a metal moments that are too large, or that the real one lacks, and can choose the wrong order."], "structure": {"cell": {"a": 6.682, "c": 12.106}, "sites": [["Cr", "2a", 0, 0, 0], ["Nb", "2b", 0, 0, 0.25], ["Nb", "6h", 0.4937, 0.9874, 0.25], ["S", "4f", "1/3", "2/3", 0.1185], ["S", "12k", 0.1661, 0.3322, 0.6212]], "relaxed_in": "r²SCAN", "starting_structure": "a calculated one from the Materials Project"}, "values": {"formation_energy_with_its_atom_put_in_its_element_eV": 4.19, "the_same_with_no_atom_moved_eV": 5.81, "element_as": "bcc Nb (space group Im-3m)", "change_of_net_moment_muB": null}, "ground_state": {"method": "r²SCAN", "program": "dft", "energy_above_hull_meV_per_atom": 0, "magnetic_order": "antiferromagnetic"}, "notes_on_the_results": {"notes": ["Of the sites that DFT relaxed, the cheapest is Nb1.", "Relaxing moves the nearest atoms: 6 S by 0.09 Å inwards. One Cr atom moves into the empty site and leaves its own, so the defect is an antisite beside a vacancy of Cr. The distances that shorten by 0.4 Å or more, to under 3.6 Å, are 3 Cr–S from 4.97 to 2.39 Å, 1 Cr–Cr from 6.05 to 3.05 Å and 6 Cr–Nb from 4.51 to 3.35 Å.", "It has a net moment of 4.27 μB. A state with another net moment lies within 0.03 eV of this one, so its moment is unsure.", "A learned potential (PET-OMat) gave DFT its first guesses, and found no other low minimum by pushing the atoms around this vacancy. The potential also relaxed nearby atoms of other elements into the empty site. Only its lowest result was a further starting structure for DFT, with one Cr moved in from 3.0 Å away. That led to the lowest form. No run began with a new bond between the anions around the site that the Cr left, which might lower the form with the moved Cr. A form with the site still empty could persist behind a barrier, which wasn't calculated. Such a starting structure might lower another site too. Such a search can miss a still lower form. Also relaxed: Nb2, 0.97 eV higher (its largest move is S's 0.13 Å); another Nb2 from its first guess, 0.98 eV higher (its largest move is S's 0.12 Å); Nb1 from its first guess, 1.19 eV higher (its largest move is Cr's 0.16 Å); another Nb2 from a pushed guess, 1.48 eV higher. Part of that comparison is only on the relaxation's coarser k-points."]}, "run_times": {"this_property": ["The learned potential PET-OMat, relaxations of a supercell with a vacancy (103 atoms, 3 defect positions): 63 s on 16 vCPUs (AMD EPYC).", "r²SCAN relaxation in a fixed cell, 4 runs (103 atoms, 2×2×2 k-mesh, spin-polarised): from 71 s to 2.1 min (both of those: 5 steps) on 16 vCPUs (AMD EPYC), summing to 6.5 min.", "r²SCAN single point, 5 runs (spin-polarised): from 18 s (52 atoms, 16 k-points) to 81 s (52 atoms, 192 k-points) on 16 vCPUs (AMD EPYC), summing to 4.5 min.", "r²SCAN relaxation in a fixed cell, 3 runs (2×2×2 k-mesh, spin-polarised): from 3.1 min (103 atoms, 5 steps) to 9.0 min (103 atoms, 6 steps) on 16 vCPUs (Intel Xeon), summing to 16 min.", "r²SCAN single point, 2 runs (103 atoms, spin-polarised): 10 min (2×2×2 k-mesh) and 11 min (96 k-points) on 16 vCPUs (Intel Xeon).", "r²SCAN single point (103 atoms, 96 k-points, spin-polarised): 4.9 min on 32 vCPUs (Intel Xeon).", "r²SCAN single point (103 atoms, 2×2×2 k-mesh, spin-polarised): 4.3 min on 4 vCPUs (Intel Xeon).", "Together these used 16 vCPU-hours.", "Its runs, timed or not, include those on the perfect crystal, but not any shared ones behind its element's energy.", "Besides those, the learned potential PET-OMat, relaxations with an atom of another element moved into the empty site: 13 min on 16 vCPUs (Intel Xeon), for 64 vacancies at once."]}}